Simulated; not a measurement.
{"formula": "TiV2C2", "space_group": "Immm", "property": "shifts of the vibrations at Γ with pressure", "method": {"name": "harmonic modes at Γ, from force constants by perturbation theory in r²SCAN, in cells with 2% less and more volume, with the shape and atoms relaxed", "program": "The DFT code, with our own scripts for the modes and their slopes", "known_error": "In our only test on a metal, Sb, the slope was nearly twice the measured one, while in 14 insulators without moments, half of 62 measured slopes, all under 10 cm⁻¹ per GPa, were met within 0.4."}, "notes": ["A Grüneisen parameter is −d ln ν/d ln V, and a slope is that times the frequency over the bulk modulus, both at zero pressure and 0 K.", "In our tests on 20 non-magnetic metals in r²SCAN, 1.5 times the k-points along each axis changed the highest line's Grüneisen parameter by 3% or less in 18, and by 10 and 14% in the other two.", "In our tests, two codes' Grüneisen parameters differed by up to 0.15 for lines above 170 cm⁻¹, and mostly by up to 0.4 for those from 90 to 150, and none under 90 was compared.", "The k-points can move a metal's low modes far: in our tests a denser mesh raised one by half in one metal, and made a large imaginary one real in another."], "caution": "Some of these results are doubtful; see the notes after them.", "structure": {"cell": {"a": 2.996, "b": 4.008, "c": 9.201}, "sites": [["Ti", "2a", 0, 0, 0], ["V", "4i", 0, 0, 0.3107], ["C", "4j", 0.5, 0, 0.1653]], "relaxed_in": "r²SCAN", "starting_structure": "a calculated one from the Alexandria database"}, "values": {"highest_mode_slope_cm-1_per_GPa": 3.3, "highest_mode_gruneisen_parameter": 0.99, "least_gruneisen_parameter_of_modes_from_50_cm-1": 0.52, "modes": [{"frequency_cm-1": 222, "symmetry": "B2u", "allowed_in": "infrared", "gruneisen_parameter": 0.52, "slope_cm-1_per_GPa": 0.6, "kinetic_energy_and_motion": "Ti 72%, V 21%"}, {"frequency_cm-1": 268, "symmetry": "B3u", "allowed_in": "infrared", "gruneisen_parameter": 1.7, "slope_cm-1_per_GPa": 2.2, "kinetic_energy_and_motion": "Ti 65%, V 34%"}, {"frequency_cm-1": 275, "symmetry": "Ag", "allowed_in": "Raman", "gruneisen_parameter": 2.46, "slope_cm-1_per_GPa": 3.3, "kinetic_energy_and_motion": "V 96%"}, {"frequency_cm-1": 314, "symmetry": "B2g", "allowed_in": "Raman", "gruneisen_parameter": 0.99, "slope_cm-1_per_GPa": 1.5, "kinetic_energy_and_motion": "V 98%"}, {"frequency_cm-1": 320, "symmetry": "B3g", "allowed_in": "Raman", "gruneisen_parameter": 0.58, "slope_cm-1_per_GPa": 0.9, "kinetic_energy_and_motion": "V 85%, C 15%"}, {"frequency_cm-1": 374, "symmetry": "B1u", "allowed_in": "infrared", "gruneisen_parameter": 1.62, "slope_cm-1_per_GPa": 2.9, "kinetic_energy_and_motion": "Ti 68%, V 32%"}, {"frequency_cm-1": 645, "symmetry": "B1u", "allowed_in": "infrared", "gruneisen_parameter": 1.04, "slope_cm-1_per_GPa": 3.2, "kinetic_energy_and_motion": "C 86%; stretches Ti–C and V–C"}, {"frequency_cm-1": 661, "symmetry": "B2g", "allowed_in": "Raman", "gruneisen_parameter": 1.13, "slope_cm-1_per_GPa": 3.6, "kinetic_energy_and_motion": "C 98%; stretches V–C and Ti–C"}, {"frequency_cm-1": 668, "symmetry": "B3u", "allowed_in": "infrared", "gruneisen_parameter": 1.05, "slope_cm-1_per_GPa": 3.4, "kinetic_energy_and_motion": "C 86%; stretches V–C and Ti–C"}, {"frequency_cm-1": 682, "symmetry": "B2u", "allowed_in": "infrared", "gruneisen_parameter": 1.54, "slope_cm-1_per_GPa": 5.0, "kinetic_energy_and_motion": "C 79%, V 20%; stretches V–C"}, {"frequency_cm-1": 684, "symmetry": "B3g", "allowed_in": "Raman", "gruneisen_parameter": 1.48, "slope_cm-1_per_GPa": 4.9, "kinetic_energy_and_motion": "C 85%, V 15%; stretches V–C"}, {"frequency_cm-1": 695, "symmetry": "Ag", "allowed_in": "Raman", "gruneisen_parameter": 0.99, "slope_cm-1_per_GPa": 3.3, "kinetic_energy_and_motion": "C 96%; stretches V–C and Ti–C"}], "bulk_modulus_GPa": 207, "percent_change_of_axes_for_1_percent_of_volume": {"a": 0.3, "b": 0.25, "c": 0.44}}, "ground_state": {"method": "r²SCAN", "program": "dft", "energy_above_hull_meV_per_atom": 13, "magnetic_order": "none"}, "notes_on_the_results": {"notes": ["If it's really a metal, free electrons largely hide the infrared lines.", "A separate calculation of its harmonic spectrum, by frozen waves, found no imaginary mode at its own wavevectors."]}, "run_times": {"this_property": ["r²SCAN relaxation in a fixed cell, 6 runs (5 atoms, 1,536 k-points): from 8 s (3 steps) to 21 s (4 steps) on 16 vCPUs (Intel Xeon), summing to 75 s.", "r²SCAN DFPT Γ-point phonons with their ground state, 3 runs (5 atoms, 1,536 k-points): 2.0 to 5.8 min each on 16 vCPUs, summing to 13 min.", "Together these used 3.9 vCPU-hours."]}}